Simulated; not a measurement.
{"material": "amorphous SiO₂/largely crystalline HfO₂ with an oxide layer of Sm, at 10.9×10¹⁴ cations/cm²", "family": "thinner and thicker dipole layers between amorphous silica and largely crystalline hafnia", "design": {"dopant": "Sm", "codopant": null, "share": 50, "cations": 12}, "added_cations_1e14_per_cm2": {"Sm": 10.88}, "method": "Learned potentials made this structure. NEP89 quenched the two films, and PET-MAD relaxed them, and then, with every mass set to 25 u, melted the middle of the stack at 5000 K, held it at 3200 K for 4.5 ps, cooled it to 1400 K in 9 ps and then to 100 K, and relaxed it. r²SCAN in our DFT code at 500 eV (PAW, Γ point, dipole correction) then relaxed it for up to 12 steps, towards 0.12 eV/Å. Atoms tagged 0 stayed where the potentials put them, and those tagged 2 moved as one body. The undoped stacks' and crystalline oxides' values were calculated beforehand in our DFT code, with the same PAW files. A threshold shift is the vacuum step of a blank, which is the same stack with a layer of HfO₂, less this stack's. The learned potential is poor for open 4f shells, so it melted Y in place of Sm, and only the DFT relaxation tells the two apart. There Sm is trivalent, with its 4f electrons held in the core, so their levels are left out of the gap. The blank's layer has as many cations as this one. What HSE06 adds to the blank is taken from a blank with eight. No cell was tested for whether bonds still join the silica to the hafnia.", "check_against_measurements": "At this dose the method failed its check. With La, Al and Y, mean shifts from the blank were 0.37 V off, where predicting no shift gives 0.29, though the three came out in the measured order. From the stack with no layer, which wasn't the check's zero, they were 0.20 V off. The measured values were interpolated or scaled from other doses, and the other elements and quantities are unchecked at this one. No measured shift was compared for Sm.", "limits": "There is no silicon channel, gate metal or fixed charge, and the layer was put at the interface by hand. The potentials have no explicit long-range electrostatics. PET-MAD's energies favour large dipoles more than r²SCAN's do, so it probably exaggerates differences between layers. The slab's free faces can set its gap. The melt's height is fixed by an assumed volume for each oxide, which the added thickness mostly repeats.", "note": "This is one small glass. Its step scatters from glass to glass by 0.6 to 1.2 V, depending on the layer, so only the mean of many is a prediction. A state's shares are as our DFT code divides it among the atoms, and another division would give other shares.", "caution": "Some of these results are doubtful; see the notes after them.", "zero_of_the_shifts": "The blank only adds HfO₂ to HfO₂, which should shift nothing, yet its vacuum step lies 0.41 ± 0.05 V from that of the stack with no layer, for an unknown cause. So the zero of these shifts is unsure by about that much, and those from the blank were mostly more negative than the measured ones.", "threshold_shift_of_all_cells_V": {"mean": -0.687, "standard_error": 0.083, "cells": 125, "mean_from_the_stack_with_no_layer": -0.275}, "r2SCAN": {"vacuum_step_hafnia_less_silica_eV": -2.627, "slab_gap_eV": 2.959, "highest_filled_state_shares": {"O": 0.95, "Si": 0.03, "Hf": 0.0, "Sm": 0.02}, "lowest_empty_state_shares": {"O": 0.38, "Si": 0.0, "Hf": 0.61, "Sm": 0.01}, "threshold_shift_V": 0.818, "largest_force_left_eV_per_angstrom": 0.094, "dopants": {"Sm": {"effective_coordination_number": 5.19, "oxygen_bond_angstrom": 2.325, "share_of_its_oxygens_on_Si": 0.49, "share_of_its_oxygens_on_Hf": 0.51}}, "Si_O_Si_bridges": 39, "oxygens_on_one_Si": 19, "O_O_bonds": 0}, "structure_from_the_learned_potentials": {"cell_angstrom": [10.5, 10.5, 31.0], "elements": "O Si Si Si O O O Si O O O Si Si O Si O Si Si Si O Si O O Si O O O Si Si O O O O O Si O O Si O O Si O O O O Si O O Si O O O O Si O Si O O O Si Si O O Si O O O O O O O O Hf O O Hf O O O O Hf O O Hf Hf O Hf O O O Hf O Hf O O O O O Hf O Hf O O O Hf O O Hf O O Hf Hf O O Hf O O O O Hf Hf O O O O Hf O Hf O O Hf O O O Hf O O O Hf O Hf O O Hf Sm O O Sm Sm Sm Sm Sm O O O O O O Sm Sm O O O Sm O Sm Sm O O O O Sm O O", "tags": "111000111110010001101110010110011100010110000011001010110000011100100001212122111212211222111112212121112212111121222211221111222212112222221121111111111111111111111111111111", "positions_angstrom": [[2.134, 4.148, 11.994], [3.653, 3.956, 11.507], [6.342, 7.427, 9.297], [1.159, 3.825, 6.084], [6.919, 7.622, 6.099], [6.469, 1.469, 6.321], [10.371, 4.035, 9.983], [6.199, 5.133, 11.535], [9.054, 7.002, 13.427], [8.019, 9.654, 10.979], [5.318, 0.914, 10.345], [8.874, 3.632, 6.409], [10.361, 4.846, 8.584], [4.228, 2.578, 12.123], [3.841, 4.795, 5.888], [1.033, 4.197, 7.67], [7.846, 0.888, 6.998], [8.158, 0.523, 10.157], [4.565, 9.95, 10.127], [4.77, 3.497, 5.488], [8.155, 5.73, 13.995], [6.193, 3.601, 11.024], [1.058, 7.516, 12.401], [8.081, 8.376, 6.983], [1.217, 0.791, 8.32], [8.613, 0.546, 14.326], [1.856, 8.238, 7.501], [0.039, 7.632, 13.627], [0.501, 10.492, 9.517], [8.982, 2.022, 6.702], [10.392, 9.069, 8.953], [4.566, 5.284, 12.021], [5.528, 8.635, 9.959], [5.21, 9.021, 19.498], [2.26, 1.358, 7.218], [3.602, 4.779, 7.487], [3.718, 9.927, 8.711], [5.51, 10.11, 18.318], [2.317, 4.683, 5.295], [6.588, 6.277, 10.448], [5.891, 2.003, 11.512], [7.567, 8.204, 8.543], [1.594, 2.268, 6.069], [10.159, 4.002, 5.458], [4.715, 6.122, 5.566], [6.066, 3.047, 6.372], [2.729, 7.171, 19.774], [7.555, 1.616, 11.202], [0.318, 7.854, 7.977], [0.245, 6.421, 8.75], [9.761, 0.964, 10.037], [8.157, 9.908, 6.442], [1.432, 0.21, 10.807], [4.162, 3.597, 8.429], [3.18, 0.456, 14.613], [9.703, 4.241, 16.127], [7.372, 3.883, 5.847], [3.384, 2.216, 8.03], [7.768, 0.681, 8.584], [3.17, 9.232, 7.335], [5.41, 7.195, 6.576], [3.763, 3.98, 9.909], [7.222, 5.218, 12.775], [10.23, 0.387, 14.349], [5.585, 6.609, 8.091], [2.811, 0.039, 6.441], [5.986, 1.376, 13.079], [9.612, 7.793, 6.856], [8.996, 4.578, 7.732], [4.389, 8.449, 6.644], [5.712, 3.369, 7.944], [1.836, 8.852, 16.726], [4.228, 0.091, 25.276], [5.062, 6.468, 20.722], [5.7, 0.092, 23.891], [8.435, 5.629, 18.783], [2.936, 8.848, 25.648], [8.22, 7.09, 23.697], [5.094, 8.648, 22.092], [9.454, 5.634, 16.968], [1.69, 0.207, 20.985], [8.224, 3.591, 23.698], [1.351, 0.893, 19.116], [4.228, 3.591, 25.279], [6.812, 5.344, 24.183], [10.414, 7.309, 18.878], [6.851, 3.487, 21.167], [5.695, 7.092, 23.889], [0.129, 1.841, 25.699], [0.129, 8.842, 25.702], [5.391, 10.446, 21.142], [10.025, 4.662, 19.629], [8.599, 0.541, 21.692], [8.954, 0.657, 18.509], [6.956, 5.283, 22.083], [2.975, 0.092, 23.69], [5.376, 8.84, 25.704], [10.141, 10.186, 20.899], [9.48, 3.591, 25.279], [6.899, 9.711, 17.553], [1.562, 5.346, 24.177], [1.765, 5.939, 17.57], [6.615, 1.539, 22.026], [7.426, 9.5, 21.186], [1.565, 1.843, 24.176], [0.444, 7.095, 23.886], [6.969, 6.782, 18.026], [6.815, 1.841, 24.184], [4.317, 4.757, 17.728], [1.584, 1.983, 21.969], [6.676, 7.222, 21.482], [1.258, 5.77, 19.518], [5.7, 3.592, 23.892], [8.155, 7.061, 20.243], [1.564, 8.844, 24.175], [0.449, 0.093, 23.886], [0.127, 5.343, 25.702], [5.374, 5.343, 25.705], [3.627, 0.643, 20.896], [2.918, 3.518, 21.389], [9.478, 7.092, 25.279], [8.226, 0.085, 23.698], [2.232, 5.449, 21.808], [0.115, 0.728, 15.876], [8.717, 2.366, 20.897], [0.45, 7.478, 16.84], [2.973, 3.594, 23.695], [9.483, 0.089, 25.278], [8.187, 5.344, 25.652], [8.189, 1.844, 25.654], [2.669, 4.331, 16.552], [2.933, 5.348, 25.648], [9.102, 8.429, 16.794], [4.262, 10.418, 17.363], [6.814, 8.842, 24.182], [2.968, 7.101, 23.693], [0.448, 3.594, 23.886], [2.936, 1.845, 25.648], [4.225, 7.094, 25.277], [5.377, 1.841, 25.705], [3.37, 7.374, 21.628], [3.405, 4.469, 14.757], [8.187, 8.841, 25.655], [7.041, 7.886, 16.279], [5.179, 2.795, 18.051], [7.128, 4.108, 19.296], [5.042, 7.678, 16.651], [8.105, 1.064, 16.512], [2.609, 6.121, 13.379], [2.176, 9.752, 12.717], [2.047, 0.522, 16.986], [7.209, 10.105, 12.958], [6.106, 2.103, 16.244], [3.282, 2.454, 16.799], [9.063, 4.5, 14.616], [3.296, 8.037, 13.787], [0.501, 1.192, 13.178], [1.996, 8.858, 21.941], [4.463, 2.203, 14.576], [4.674, 6.746, 18.5], [9.009, 3.076, 17.06], [5.864, 0.932, 19.274], [2.102, 3.872, 19.636], [8.859, 9.035, 19.019], [4.84, 3.377, 20.86], [10.076, 2.399, 19.107], [0.567, 2.498, 11.31], [3.857, 9.67, 11.516], [6.372, 9.146, 14.769], [0.741, 6.8, 14.868], [7.219, 6.304, 15.136], [4.177, 9.098, 15.357], [0.761, 3.857, 16.06], [0.028, 9.258, 13.975]]}, "structure_after_r2SCAN": {"cell_angstrom": [10.5, 10.5, 31.0], "elements": "O Si Si Si O O O Si O O O Si Si O Si O Si Si Si O Si O O Si O O O Si Si O O O O O Si O O Si O O Si O O O O Si O O Si O O O O Si O Si O O O Si Si O O Si O O O O O O O O Hf O O Hf O O O O Hf O O Hf Hf O Hf O O O Hf O Hf O O O O O Hf O Hf O O O Hf O O Hf O O Hf Hf O O Hf O O O O Hf Hf O O O O Hf O Hf O O Hf O O O Hf O O O Hf O Hf O O Hf Sm O O Sm Sm Sm Sm Sm O O O O O O Sm Sm O O O Sm O Sm Sm O O O O Sm O O", "tags": "111000111110010001101110010110011100010110000011001010110000011100100001212122111212211222111112212121112212111121222211221111222212112222221121111111111111111111111111111111", "positions_angstrom": [[2.178, 4.238, 11.975], [3.682, 4.008, 11.472], [6.348, 7.427, 9.288], [1.159, 3.825, 6.084], [6.919, 7.622, 6.099], [6.469, 1.469, 6.321], [10.336, 4.09, 10.001], [6.249, 5.108, 11.5], [8.989, 7.014, 13.422], [8.159, 9.611, 10.892], [5.301, 0.932, 10.285], [8.874, 3.632, 6.409], [10.361, 4.846, 8.584], [4.184, 2.584, 12.024], [3.841, 4.795, 5.888], [1.033, 4.197, 7.67], [7.846, 0.888, 6.998], [8.205, 0.507, 10.121], [4.574, 9.955, 10.11], [4.77, 3.497, 5.488], [8.138, 5.716, 13.99], [6.223, 3.579, 10.986], [0.984, 7.626, 12.418], [8.081, 8.376, 6.983], [1.217, 0.791, 8.32], [8.531, 0.703, 14.188], [1.856, 8.238, 7.501], [-0.055, 7.703, 13.63], [0.494, 10.488, 9.493], [8.982, 2.022, 6.702], [10.392, 9.069, 8.953], [4.638, 5.275, 12.028], [5.543, 8.635, 9.976], [5.242, 9.049, 19.586], [2.26, 1.358, 7.218], [3.602, 4.779, 7.487], [3.718, 9.927, 8.711], [5.531, 10.153, 18.42], [2.317, 4.683, 5.295], [6.616, 6.277, 10.441], [5.864, 1.995, 11.46], [7.567, 8.204, 8.543], [1.594, 2.268, 6.069], [10.159, 4.002, 5.458], [4.715, 6.122, 5.566], [6.066, 3.047, 6.372], [2.6, 7.356, 19.784], [7.523, 1.529, 11.192], [0.318, 7.854, 7.977], [0.245, 6.421, 8.75], [9.78, 0.995, 9.998], [8.157, 9.908, 6.442], [1.44, 0.197, 10.768], [4.162, 3.597, 8.429], [3.072, 0.584, 14.665], [9.632, 4.294, 16.187], [7.372, 3.883, 5.847], [3.384, 2.216, 8.03], [7.768, 0.681, 8.584], [3.17, 9.232, 7.335], [5.41, 7.195, 6.576], [3.767, 4.059, 9.885], [7.272, 5.156, 12.748], [10.118, 0.456, 14.295], [5.585, 6.609, 8.091], [2.811, 0.039, 6.441], [5.926, 1.411, 13.036], [9.612, 7.793, 6.856], [8.996, 4.578, 7.732], [4.389, 8.449, 6.644], [5.712, 3.369, 7.944], [1.823, 8.879, 16.698], [4.202, 0.234, 25.257], [4.936, 6.545, 20.774], [5.674, 0.235, 23.872], [8.347, 5.662, 18.799], [2.909, 8.991, 25.629], [8.194, 7.233, 23.677], [4.885, 8.768, 22.117], [9.409, 5.712, 16.986], [1.624, 0.321, 21.01], [8.198, 3.734, 23.679], [1.304, 0.947, 19.152], [4.202, 3.734, 25.259], [6.786, 5.487, 24.163], [10.376, 7.406, 18.866], [6.774, 3.615, 21.198], [5.669, 7.235, 23.87], [0.103, 1.984, 25.68], [0.102, 8.986, 25.682], [5.288, 10.549, 21.24], [9.947, 4.831, 19.712], [8.478, 0.64, 21.648], [8.861, 0.727, 18.594], [6.868, 5.409, 22.09], [2.949, 0.235, 23.671], [5.35, 8.983, 25.685], [10.077, 10.337, 20.981], [9.454, 3.734, 25.26], [6.84, 9.735, 17.55], [1.536, 5.489, 24.158], [1.736, 6.032, 17.602], [6.519, 1.664, 22.038], [7.295, 9.488, 21.444], [1.539, 1.986, 24.156], [0.418, 7.238, 23.867], [7.018, 6.971, 18.074], [6.789, 1.984, 24.165], [4.256, 4.793, 17.732], [1.535, 2.122, 21.956], [6.567, 7.353, 21.474], [1.176, 5.904, 19.552], [5.674, 3.735, 23.872], [8.075, 7.069, 20.306], [1.538, 8.987, 24.155], [0.423, 0.236, 23.866], [0.101, 5.486, 25.682], [5.347, 5.486, 25.685], [3.566, 0.775, 20.84], [2.846, 3.643, 21.366], [9.452, 7.235, 25.259], [8.2, 0.228, 23.679], [2.132, 5.566, 21.788], [-0.048, 0.784, 15.84], [8.625, 2.501, 20.953], [0.418, 7.542, 16.828], [2.947, 3.737, 23.675], [9.457, 0.232, 25.258], [8.16, 5.487, 25.633], [8.163, 1.987, 25.634], [2.596, 4.395, 16.61], [2.907, 5.491, 25.629], [9.087, 8.508, 16.731], [4.263, 10.559, 17.528], [6.788, 8.985, 24.162], [2.942, 7.244, 23.673], [0.422, 3.737, 23.867], [2.91, 1.988, 25.628], [4.199, 7.237, 25.258], [5.351, 1.984, 25.685], [3.278, 7.501, 21.622], [3.302, 4.555, 14.814], [8.16, 8.984, 25.635], [7.077, 7.878, 16.234], [5.073, 2.759, 18.12], [7.035, 4.201, 19.328], [5.081, 7.68, 16.587], [8.017, 1.068, 16.457], [2.584, 6.191, 13.351], [2.132, 9.813, 12.736], [1.939, 0.605, 16.936], [7.166, 10.083, 12.818], [6.013, 2.145, 16.218], [3.21, 2.531, 16.802], [9.086, 4.533, 14.639], [3.349, 8.127, 13.797], [0.492, 1.219, 13.182], [1.899, 8.987, 21.968], [4.408, 2.368, 14.548], [4.542, 6.833, 18.488], [8.847, 3.193, 17.111], [5.968, 0.923, 19.408], [2.027, 3.978, 19.61], [8.73, 9.022, 19.007], [4.761, 3.476, 20.861], [10.043, 2.518, 19.137], [0.65, 2.521, 11.267], [3.903, 9.713, 11.525], [6.495, 9.207, 14.81], [0.664, 6.875, 14.864], [7.163, 6.254, 15.124], [4.276, 9.262, 15.352], [0.676, 3.839, 16.233], [-0.153, 9.31, 13.984]]}, "notes_on_the_results": {"known_limit": "Where our DFT code holds a lanthanide's 4f shell in the core, it uses pslibrary's PAW files with an added f projector. That projector was set by agreement with VASP, so a repeat in VASP isn't wholly independent. "}, "run_times": ["melt and quench of 2 cells with the learned potential PET-MAD, 64 runs (174 atoms): 2,109 to 6,602 s each on 4 vCPUs (AMD EPYC, Intel Xeon).", "r²SCAN relaxation in our DFT code, 126 runs (174 atoms): 210 to 1,578 s each on 16 vCPUs (AMD EPYC, Intel Xeon).", "HSE06 single point in our DFT code, 4 runs (174 atoms): 785 to 1,140 s each on 16 vCPUs (AMD EPYC, Intel Xeon)."]}